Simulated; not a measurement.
{"formula": "Sr8ZnBi5", "space_group": "I-4", "property": "orbital make-up of the electronic states", "method": {"name": "r²SCAN+rVV10, with Löwdin's projections of the states", "program": "our DFT code", "known_error": "In our tests on 61 crystals, our DFT code and VASP agreed within 0.05 eV on a centre and 1 point on a share nine times in ten, but another choice of orbitals often changes a share by 10 to 60% of itself, and typically moves a centre by 0.1 eV, or by 0.3 for an early metal's d and 0.7 for a metal's p."}, "notes": ["Our DFT code projects the states on free atoms' orbitals, made orthogonal by Löwdin's method, and our own script averages over energy, so counts and shares are approximate.", "A shell's centre is the mean energy of the middle 80% of its filled states, over all its element's atoms, and its marks are the means around their 10% and 90% points. Its count includes its share of the bonds, so a formally empty shell has one too.", "In our tests against measurement (in arXiv:1505.05245 and arXiv:2007.11150), r²SCAN put the d states of Zn and Cd 1.6 to 3.2 eV too high.", "Energies are from the Fermi level, and states are counted down to −17 eV. A shell may have gaps between its marks, so its centre is a mean and needn't be a level. Weight in a distant band can pull a mark far out, and the centre too.", "Densities of states are of both spins, and are converged to about 5%, except beside narrow peaks and in dips. Those at the Fermi level are averaged over about 0.1 eV, so beside a steep edge they take in its tail.", "The rest of the states lies in shells that aren't named, such as most elements' outer s, or in no orbital, as between the atoms. Most metals' empty p shells aren't projected on, so their neighbours' counts and shares take in part of that weight.", "The empty d shell of Sr is projected on for the shares, and not for the counts.", "The d shell of Sr is wide enough to take in part of the neighbours' states, so its weight at the Fermi level can be too high.", "These states are calculated without spin–orbit coupling, which would split Bi 6p.", "The remaining notes are on the crystal's structure and ground state.", "r²SCAN+rVV10 can give a metal moments that are too large, or that the real one lacks, and can choose the wrong order."], "structure": {"cell": {"a": 10.088, "c": 10.132}, "sites": [["Sr", "8g", 0.075, 0.3307, 0.9494], ["Sr", "8g", 0.0735, 0.1834, 0.3135], ["Zn", "2a", 0, 0, 0], ["Bi", "2c", 0, 0.5, 0.25], ["Bi", "8g", 0.1348, 0.2538, 0.6302]], "relaxed_in": "r²SCAN+rVV10", "starting_structure": "a calculated one from the Alexandria database"}, "values": {"filled_shells": {"Zn 3d": {"electrons_per_atom": 10.0, "centre_eV": -7.74, "lower_mark_eV": -7.8, "upper_mark_eV": -7.7}, "Bi 6s": {"electrons_per_atom": 1.8, "centre_eV": -10.27, "lower_mark_eV": -10.5, "upper_mark_eV": -9.8}, "Bi 6p": {"electrons_per_atom": 4.9, "centre_eV": -1.68, "lower_mark_eV": -2.8, "upper_mark_eV": -0.9}}, "states_at_the_fermi_level_per_eV_per_atom": 0.14, "mean_states_per_eV_per_atom_in_ranges_from_the_fermi_level": {"−1.5 to 0 eV": 0.62, "−0.3 to 0 eV": 0.17, "0 to 0.3 eV": 0.39, "0 to 1.5 eV": 0.29}, "shares_at_the_fermi_level_percent": {"Sr 4d": 51, "Bi 6p": 14, "Bi 6s": 2, "the rest": 33}, "states_at_the_fermi_level_per_eV_per_atom_of_its_element": {"Sr 4d": 0.12, "Zn 3d": 0.0, "Bi 6s": 0.006, "Bi 6p": 0.054}}, "ground_state": {"method": "r²SCAN+rVV10", "program": "our DFT code", "energy_above_hull_meV_per_atom": 76, "magnetic_order": "ferromagnetic"}, "notes_on_the_results": {"notes": ["Within 1.5 eV of the Fermi level the density of states, per eV and atom and averaged over about 0.1 eV, is highest (1.16) at the lower end of that range. Unaveraged, it is under 0.002, as in a gap or a very light band, from about +1.14 to +1.34 eV."]}, "run_times": {"this_property": ["Our DFT code, r²SCAN+rVV10 single point with density of states, 2 runs (14 atoms, 5×5×5 k-mesh, 9×9×9 k-mesh for the density of states, spin-polarised): 4.0 to 5.4 min each on 16 vCPUs (Intel Xeon).", "Of these, the runs added for the analysis of the shells (methods run: r²SCAN+rVV10) used 86 vCPU-minutes.", "Of these, the runs added for the analysis of the Fermi level (methods run: r²SCAN+rVV10) used 64 vCPU-minutes.", "A calculation may also rest on runs that weren't added for it."]}}